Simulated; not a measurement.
{"formula": "Bi3In5S12", "space_group": "C2/m", "property": "point defect", "of": {"defect": "In on Bi's site", "site": ["Bi", "4i", 0.447, 0, 0.2903]}, "method": {"name": "r²SCAN supercell at one k-point, searched from several starting structures in PBEsol, corrected for its size, and set against HSE06's band edges", "program": "VASP 6.6.1, with our DFT code for the band edges and the permittivity, and pydefect 0.10.1 for the correction"}, "notes": ["Only the nearest neighbours are listed, so longer bonds may be left out.", "The remaining notes are on the crystal's structure and ground state.", "With spin–orbit coupling a gap in r²SCAN is usually too narrow, so it needn't be nearer the real one than the gap without."], "caution": "Some of these results are doubtful; see the notes after them.", "structure": {"cell": {"a": 33.42, "b": 3.893, "c": 14.465, "beta": 90.37}, "sites": [["Bi", "4i", 0.1344, 0, 0.4855], ["Bi", "4i", 0.3228, 0, 0.7698], ["Bi", "4i", 0.447, 0, 0.2903], ["In", "2a", 0, 0, 0], ["In", "2c", 0, 0, 0.5], ["In", "4i", 0.0699, 0, 0.22], ["In", "4i", 0.2179, 0, 0.9161], ["In", "4i", 0.3264, 0, 0.2799], ["In", "4i", 0.4022, 0, 0.0058], ["S", "4i", 0.0057, 0, 0.3186], ["S", "4i", 0.0621, 0, 0.9013], ["S", "4i", 0.1144, 0, 0.6816], ["S", "4i", 0.1251, 0, 0.1028], ["S", "4i", 0.1931, 0, 0.3483], ["S", "4i", 0.2217, 0, 0.7372], ["S", "4i", 0.2277, 0, 0.0902], ["S", "4i", 0.3185, 0, 0.459], ["S", "4i", 0.3376, 0, 0.1016], ["S", "4i", 0.397, 0, 0.6897], ["S", "4i", 0.4473, 0, 0.473], ["S", "4i", 0.4661, 0, 0.8947]], "relaxed_in": "r²SCAN", "starting_structure": "a calculated one from the Materials Project"}, "values": {"host_band_gap_eV": 2.09, "stable_charges": [0, -2], "further_charges_may_be_stable": true, "transition_levels": [{"charges": "0/-2", "above_valence_band_eV": 1.72, "below_conduction_band_eV": 0.38}], "formation_energy_with_fermi_level_at_valence_band_top_eV": {"0": 0.6, "-1": 2.37, "-2": 4.03}, "formation_energy_with_fermi_level_in_mid_gap_eV": 0.6, "growth_for_these_energies": {"favours_the_defect": "most", "chemical_potentials_from_elements_at_0_K_eV": {"In": -0.82, "Bi": 0.0}, "in_equilibrium_with": ["the phases into which the crystal would decompose, in its place", "solid In₂S₃ from the Materials Project", "solid BiInS₃ (structure by analogy)"]}, "capture_of_a_carrier": {"charge_before": -2, "captures": "hole", "zero_phonon_line_eV": 1.66, "relaxation_energy_eV": 0.44, "mean_phonon_energy_meV": 22, "huang_rhys_factor": 19.8, "classical_barrier_to_nonradiative_capture_eV": 0.86, "emission_peak_if_radiative_eV": 1.23, "emission_width_at_300_K_eV": 0.36}}, "ground_state": {"method": "r²SCAN", "program": "our DFT code", "energy_above_hull_meV_per_atom": 10, "magnetic_order": "none"}, "notes_on_the_results": {"notes": ["Charges from 0 to −2 were calculated, in a supercell of 120 atoms whose images lie 11.7 Å apart. There, at one mean-value k-point, away from Γ, VASP relaxed eleven defect structures with PBEsol, and then, with r²SCAN, the best at each charge that the defect held. A relaxation stops, often at its first step in the second functional, once it is predicted to gain under 4 meV more in the first or 8 meV in the second, and that gain is counted. One that runs out of steps may have up to 50 meV left. The size correction (after Kumagai and Oba) uses a static permittivity of 28 to 63 by axis. Of three sites it is on the one that is lowest at a charge of −2, by 0.31 and 0.50 eV in PBEsol. Its other charges were started only there, and on another site its levels may differ. Of the six sites that Bi has, only three were calculated.", "Aligned by the mean electrostatic potential, HSE06's valence-band top lies 0.33 eV below r²SCAN's, and its conduction-band bottom 0.12 eV above r²SCAN's, whose gap is 1.65 eV with the supercell's settings. These values leave out spin–orbit coupling, which narrows the ground state's gap by 0.12 eV. Unless it is said below, a deep level stays put while those edges move, so its depth changes by that edge's shift.", "The level (0/−2) takes more than one electron at once, but there the charge −1 lies 0.05 eV higher, so near that a negative U isn't shown.", "At a charge of −2, it has 7 S at 2.89 to 3.24 Å, where Bi had 7 S at 2.64 to 3.40 Å, and lies 0.3 Å off the site. At a charge of 0, it has 5 S at 2.49 to 2.65 Å, where Bi had 5 S at 2.64 to 2.86 Å, and lies 0.5 Å off the site.", "These energies put the crystal 10 meV per atom above its competing phases of other formulas, which is within the functional's error, so it is taken as level with them, which narrows the chemical potentials' range or fixes them.", "At a charge of −2 the defect can capture a hole from the valence-band top, which frees 1.66 eV. The atoms then move, by 4.8 amu^½ Å in mass-weighted distance, and give 0.44 eV to phonons, so the emission peaks at 1.23 eV. Of that relaxation, 0.11 eV is the correction for the cell's size, mostly for the ions' polarisation beyond it. The motion and its forces are only those within the cell. By the forces that set off that motion, the phonons' mean energy is 22 meV, and so the Huang–Rhys factor is 20. That makes the band 0.23 eV wide at half its height in the cold, and 0.36 eV at 300 K. The two states' parabolas cross 0.86 eV up, which is the classical barrier to capture without light. Any error in HSE06's gap passes into these energies. This capture is at the level (−1/−2), 1.66 eV above the valence-band top and 0.43 eV below the conduction-band bottom. That isn't among the levels above, since the state at a charge of −1 misses being stable by 0.05 eV where it comes nearest. In that state, with one unpaired electron and 46% of the atoms' spin on one In, it has 5 S at 2.64 to 2.84 Å, where Bi had 5 S at 2.64 to 2.86 Å. Stiff modes rule the phonons' mean energy, so the Huang–Rhys factor is a lower bound. In our tests in GaN, this method's emission peaks were 0.15 to 0.9 eV too low.", "No run was made at a positive charge, since the search stops where PBEsol shows no level of the defect's own for more holes, so such a state isn't ruled out.", "With the Fermi level less than 0.08 eV below the conduction-band bottom its energy is below zero, so it would form until it had pushed the Fermi level back.", "The remaining notes are on the crystal's structure and ground state.", "The crystal's relaxation began in space group P1 with 40 atoms in the primitive cell, and ended within 0.03 Å of the higher symmetry of space group C2/m.", "The ground state's band edges weren't searched for again with spin–orbit coupling, so its gap with that may be too wide.", "Spin–orbit coupling narrows the gap in r²SCAN little, if at all. In our tests on such compounds of Pb, Bi or Po, that gap was typically 20 to 30% narrower than HSE06's, which may itself be too wide."], "on_the_method": {"known_error": "This sort of defect wasn't checked systematically, but donors' levels deeper than 0.1 eV were 0.4 eV from measured ones on average, and anion vacancies' 0.6 eV; formation energies were 0.5 eV off for Schottky and Frenkel pairs, nearly all in halides, and a like calculation of neutral oxygen vacancies was 0.8 eV off."}}, "run_times": {"this_property": ["Our DFT code, r²SCAN single point, 2 runs (40 atoms): 12 s (10 k-points) and 76 s (48 k-points) on 16 vCPUs (Intel Xeon).", "Our DFT code, HSE06 single point with band energies (40 atoms, 6 k-points, bands at 4 k-points): 5.5 min on 32 vCPUs (Intel Xeon).", "Our DFT code, r²SCAN single point with band energies (40 atoms, 20 k-points, bands at 4 k-points): 17 s on 16 vCPUs (AMD EPYC).", "Our DFT code, r²SCAN DFPT Γ-point phonons, permittivity and Born charges with their ground state (40 atoms, 20 k-points, further k-points of its own for the field's response): 21 min on 16 vCPUs (Intel Xeon).", "Our DFT code, r²SCAN DFPT Γ-point phonons with their ground state (40 atoms, 64 k-points): 74 min on 16 vCPUs (Intel Xeon).", "pydefect, finite-size charge corrections, 21 runs: 3 to 13 s each on 4 vCPUs (AMD EPYC), summing to 2.0 min.", "Its runs, timed or not, include those on the perfect crystal, and any on an element, but not those behind its hull of competing phases."]}}